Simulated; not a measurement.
{"formula": "RbTl2MoBr6", "space_group": "P2_1/c", "property": "relaxed structure and formation energy", "method": {"name": "r²SCAN+U+rVV10 (U = 2.7 eV on Mo)", "program": "our DFT code", "known_error": "On oxides and halides with a U in our tests, it missed measured formation enthalpies by 0.03 eV per atom and volumes by 2% on average. Its competing phases and elements may have used any of our builds. Put on one zero, their energies agreed within 0.13 meV per atom in nine of ten, but about one magnetic run in fifty ended in another state."}, "notes": ["A learned potential took the relaxation's first steps, and DFT finished it. No distortion of lower symmetry was looked for, except any that an order of spins or orbitals brings, so the crystal may be unstable against one.", "The values with spin–orbit coupling rest on a further run, with no atom moved and the spins started along c. All the others leave it out. In our tests on six compounds, our DFT code and VASP differed by 0.01 eV per atom on average in the coupling's effect on the formation energy.", "The hull is built from a list of measured and predicted phases of these elements, in the same method. Most of those were relaxed by a learned potential and then loosely by DFT, which in a few left the potential's cell as it was.", "The energies of the metals with a U, and of O₂, F₂ and Cl₂, each have a shift that is fitted to measured formation enthalpies.", "A label such as Br1 counts that element's sites, in the structure's order.", "The formation energy is relative to bcc Rb, hcp Tl, Mo's fitted energy and solid Br₂.", "Our list of phases has no other structure of this formula, so none was compared.", "r²SCAN+U+rVV10 can choose the wrong magnetic order, or give one to a crystal that really has none."], "caution": "Some of these results are doubtful; see the notes after them.", "values": {"formation_energy_eV_per_atom": -1.134, "energy_above_hull_meV_per_atom": 23, "band_gap_eV": 2.74, "gap_is_direct": true, "least_direct_gap_eV": 2.74, "density_g_per_cm3": 5.31, "volume_Å3_per_atom": 33.45, "magnetic_order": "ferromagnetic", "kind_of_order_is_decided_in_this_method": false, "net_moment_μB_per_formula_unit": 3.0, "formation_energy_with_spin_orbit_eV_per_atom": -1.097, "band_gap_with_spin_orbit_eV": 2.66, "dimensions_of_bonding": 3, "is_polar": false, "nearest_neighbours_Å": {"Mo–Br": 2.62, "Tl–Br": 3.21, "Rb–Br": 3.31}, "neighbours": {"Rb": "6 Br (2 at 3.31, 2 at 3.33 and 2 at 3.40 Å) and 2 Tl at 4.15 Å [RbBr₆ octahedron, angles 77 to 103°]", "Tl": "7 Br at 3.21 to 3.64 Å and 1 Rb at 4.15 Å [1 more Br at 4.20 Å]", "Mo": "6 Br (2 at 2.62, 2 at 2.63 and 2 at 2.64 Å) [MoBr₆ octahedron]", "Br1": "1 Mo at 2.63 Å, 3 Tl (1 at 3.28, 1 at 3.42 and 1 at 3.64 Å) and 1 Rb at 3.33 Å", "Br2": "1 Mo at 2.64 Å, 2 Tl at 3.36 and 3.41 Å and 1 Rb at 3.40 Å", "Br3": "1 Mo at 2.62 Å, 2 Tl at 3.21 and 3.26 Å and 1 Rb at 3.31 Å"}, "lowest_mixture_of_other_formulas": [{"formula": "Rb3Mo2Br9", "space_group": "P6_3/mmc", "share_of_atoms": 0.467, "formation_energy_eV_per_atom": -1.406, "structure_is_from": "the Materials Project"}, {"formula": "TlBr", "space_group": "Pm-3m", "share_of_atoms": 0.4, "formation_energy_eV_per_atom": -0.954, "structure_is_from": "the Materials Project"}, {"formula": "MoBr3", "space_group": "R-3", "share_of_atoms": 0.133, "formation_energy_eV_per_atom": -0.895, "structure_is_by_analogy": true}], "energy_above_that_mixture_meV_per_atom": 23}, "structure": {"cell": {"a": 7.231, "b": 8.606, "c": 12.426, "beta": 120.09}, "sites": [["Rb", "2a", 0, 0, 0], ["Tl", "4e", 0.1971, 0.0885, 0.7446], ["Mo", "2d", 0.5, 0, 0.5], ["Br", "4e", 0.156, 0.1504, 0.4618], ["Br", "4e", 0.2824, 0.7608, 0.9174], ["Br", "4e", 0.4219, 0.0734, 0.2761]], "relaxed_in": "r²SCAN+U+rVV10 (U = 2.7 eV on Mo)", "before_relaxation": {"source": "a calculated one from the Alexandria database", "space_group": "P2_1/c", "cell": {"a": 7.588, "b": 8.672, "c": 13.237, "beta": 122.14}, "sites": [["Rb", "2a", 0, 0, 0], ["Tl", "4e", 0.2051, 0.0606, 0.7285], ["Mo", "2d", 0.5, 0, 0.5], ["Br", "4e", 0.1828, 0.1573, 0.4724], ["Br", "4e", 0.2611, 0.7456, 0.9115], ["Br", "4e", 0.4058, 0.0815, 0.2862]]}}, "notes_on_the_results": {"notes": ["Through its 7 Br, Tl shares edges with 3 Tl and 3 Mo, and corners with 4 Tl and 1 Mo. Through its 6 Br, Mo shares edges with 6 Tl, and corners with 2 Tl. That count leaves out Rb.", "The magnetic order is undecided, since the lowest states are too close to rank with confidence. The spins lie 7.2 Å or more apart and hardly couple, so they would be paramagnetic at all but the lowest temperatures.", "The gap depends on the order: in r²SCAN+U+rVV10 and on the same k-points, another state, with opposed spins and no net moment, has a gap that is 0.15 eV wider.", "Occupations of the d shells' natural orbitals, out of 1 for each spin, with U = 2.7 eV on Mo: Mo, majority 0.99 × 3, 0.39, 0.38 and minority 0.29 × 2, 0.09 × 3.", "The band gap is direct, at Γ. Both edges of the gap belong to the majority spin.", "The gap in r²SCAN+U+rVV10 may be too narrow, but a U on Mo or W can also open a gap in a crystal that is really a metal."]}, "run_times": {"relaxation_and_ground_state": ["The learned potential PET-MAD, first guess at the structure, which DFT may not use (20 atoms): 12 s on 4 vCPUs (Intel Xeon).", "Our DFT code, r²SCAN+U+rVV10 single point, 7 runs (spin-polarised): from 11 s (20 atoms, 16 k-points, light settings) to 22 s (40 atoms, 8 k-points, light settings) on 16 vCPUs (Intel Xeon), summing to 1.9 min.", "Our DFT code, r²SCAN+U+rVV10 single point (20 atoms, 16 k-points, light settings): 31 s on 4 vCPUs (Intel Xeon).", "Our DFT code, r²SCAN+U+rVV10 relaxation, 4 runs (spin-polarised): from 32 s (20 atoms, 72 k-points, 2 steps) to 49 s (40 atoms, 36 k-points, 2 steps) on 16 vCPUs (Intel Xeon), summing to 2.6 min.", "Our DFT code, r²SCAN+U+rVV10 single point with band energies, 3 runs (20 atoms, spin-polarised): from 22 s (12 k-points, bands at 13 k-points) to 41 s (72 k-points, bands at 44 k-points) on 16 vCPUs (Intel Xeon), summing to 1.7 min.", "Our DFT code, r²SCAN+U+rVV10+SOC single point with band energies (20 atoms, 12 k-points, bands at 13 k-points): 37 s on 16 vCPUs (Intel Xeon).", "Together these used 1.8 vCPU-hours."]}}